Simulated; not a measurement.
{"formula": "Sr4Zn3F14", "space_group": "P-62m", "property": "lattice thermal conductivity", "of": {"temperature_K": 300}, "method": {"name": "harmonic phonons by finite displacements in r²SCAN", "program": "Our DFT code for the forces and phonopy 4.13 for the interpolation, with our own scripts for the force constants and sums", "known_error": "In our tests of r²SCAN, 11 of 136 crystals with a measured structure had an imaginary mode, and in 7 crystals whose lowest mode was at 20i to 73i cm⁻¹, VASP's lay within 9 cm⁻¹ of it."}, "notes": ["The remaining notes are on the crystal's structure and ground state.", "The gap of a halide in r²SCAN is typically 25 to 35% too narrow, by our tests."], "structure": {"cell": {"a": 6.763, "c": 7.115}, "sites": [["Sr", "2c", "1/3", "2/3", 0], ["Sr", "2e", 0, 0, 0.2382], ["Zn", "3g", 0.4582, 0, 0.5], ["F", "2d", "1/3", "2/3", 0.5], ["F", "3f", 0.7333, 0, 0], ["F", "3g", 0.7586, 0, 0.5], ["F", "6i", 0.3903, 0, 0.2325]], "relaxed_in": "r²SCAN", "starting_structure": "a measured one from the Crystallography Open Database"}, "values": {"conductivity_W_per_m_K": null}, "ground_state": {"method": "r²SCAN", "program": "our DFT code", "energy_above_hull_meV_per_atom": 6, "magnetic_order": "none"}, "notes_on_the_results": {"notes": ["No conductivity was calculated, since the Boltzmann equation needs every phonon to be real.", "There are imaginary modes at 1 of the 4 wavevectors that were calculated. The lowest calculated mode is 21i cm⁻¹ at Γ. It has 86% of its kinetic energy on F and 14% on Sr. F moves furthest. So the crystal would probably distort at 0 K, unless zero-point motion prevents it. Heat can make such a structure stable, which harmonic phonons can't show. The interpolation between the waves goes down to 57i cm⁻¹, which may be its own error.", "The remaining notes are on the crystal's structure and ground state.", "The crystal's relaxation began in space group Cm with 21 atoms in the primitive cell, and ended within 0.03 Å of the higher symmetry of space group P-62m."]}, "run_times": {"this_property": ["Our DFT code, r²SCAN single point, 19 runs (21 atoms, 48 k-points): 20 to 34 s each on 4 vCPUs (AMD EPYC), summing to 8.9 min.", "Our DFT code, r²SCAN single point, 45 runs (42 atoms, 24 k-points): 17 to 31 s each on 16 vCPUs (AMD EPYC), summing to 15 min.", "Our DFT code, r²SCAN DFPT permittivity and Born charges with their ground state (21 atoms, 36 k-points, further k-points of its own for the field's response): 20 s on 16 vCPUs (AMD EPYC).", "phonopy, phonon spectrum and thermal properties from given force constants (21 atoms): 10 s on 4 vCPUs (Intel Xeon).", "phonopy, phonon density of states from given force constants (21 atoms): 5 s on 4 vCPUs (Intel Xeon).", "Together these used 4.7 vCPU-hours."]}}